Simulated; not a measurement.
{"formula": "V3Al", "space_group": "Pm-3n", "property": "phonon-limited electrical resistivity", "method": {"name": "An attempt at harmonic phonons and their coupling to each spin's electrons by linear response in PBEsol, without spin–orbit coupling", "program": "dft", "known_error": "It leaves out magnons and disorder of the spins, and in our tests it gave 0.24 to 0.79 times the measured resistivities of seven magnets that are ordered at 300 K, and Fe's current a polarisation of 21%, against 77% measured in a film (arXiv:2412.20531)."}, "notes": ["It's in PBEsol since the DFT code's linear response in r²SCAN doesn't take magnets.", "The remaining notes are on the crystal's structure and ground state.", "A real form can lie above another if it is made at high pressure or temperature. DFT can also misrank two forms, as r²SCAN puts rutile above anatase, and hcp Co above bcc.", "r²SCAN can give a metal moments that are too large, or that the real one lacks, and can choose the wrong order."], "caution": "The crystal's structure or ground state is in some doubt; see the notes after the results.", "values": {"resistivity_300K_microohm_cm": null}, "structure": {"cell": {"a": 4.843}, "sites": [["V", "6c", 0.25, 0, 0.5], ["Al", "2a", 0, 0, 0]], "relaxed_in": "r²SCAN", "starting_structure": "a calculated one from the Materials Project"}, "ground_state": {"method": "r²SCAN", "program": "dft", "energy_above_hull_meV_per_atom": 96, "magnetic_order": "antiferromagnetic"}, "notes_on_the_results": {"notes": ["No value is given. PBEsol loses its moments, so the response would be of another state than the ground state's. Either state may be the real one.", "The remaining notes are on the crystal's structure and ground state.", "The crystal lies 96 meV per atom above another structure of this formula, one from our own calculations in space group Fm-3m.", "In its magnetic order, a distortion strains the crystal by up to 0.9% and shifts atoms by up to 0.06 Å, which is averaged out in the structure that is given."]}, "run_times": {"this_property": ["PBEsol single point, 3 runs (8 atoms): from 6 s (108 k-points, spin-polarised) to 26 s (896 k-points, spin-polarised) on 4 vCPUs (AMD EPYC), summing to 41 s.", "PBEsol relaxation (8 atoms, 500 k-points, 7 steps): 13 s on 4 vCPUs (AMD EPYC).", "Together these used 3.6 vCPU-minutes."]}}